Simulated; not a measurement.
{"formula": "C28H32N6", "space_group": "P-1", "property": "effective masses", "method": {"name": "r²SCAN+rVV10 without spin–orbit coupling or phonons, as the bare bands' conductivity masses, averaged over each edge's carriers at 300 K", "program": "The DFT code and BoltzTraP2 26.3.1"}, "notes": ["A carrier's mass is the harmonic mean over directions.", "The distance to the next band is the least at one k-point, among the states within 0.1 eV of the edge.", "A density-of-states mass gives the effective density of states at 300 K, and can lie under the conductivity mass where a band isn't parabolic.", "Values are capped at 50 mₑ. A heavier mass is only rough, and the interpolation's noise can make it far too light.", "Coordinates of k are in the reciprocal axes of the conventional cell.", "The remaining notes are on the crystal's structure and ground state.", "In a crystal of molecules, the gap in r²SCAN+rVV10 was typically 35 to 45% narrower than by G₀W₀ in our tests."], "structure": {"cell": {"a": 6.132, "b": 9.138, "c": 11.513, "alpha": 101.73, "beta": 94.87, "gamma": 108.15}, "sites": [["C", "2i", 0.0029, 0.447, 0.1356], ["C", "2i", 0.0267, 0.9008, 0.7384], ["C", "2i", 0.0455, 0.1043, 0.6472], ["C", "2i", 0.0592, 0.333, 0.057], ["C", "2i", 0.1245, 0.5059, 0.4928], ["C", "2i", 0.1184, 0.7869, 0.0248], ["C", "2i", 0.1919, 0.2409, 0.6029], ["C", "2i", 0.1942, 0.9287, 0.3608], ["C", "2i", 0.2119, 0.1396, 0.2649], ["C", "2i", 0.2288, 0.5607, 0.8714], ["C", "2i", 0.2722, 0.5198, 0.61], ["C", "2i", 0.2949, 0.4338, 0.7921], ["C", "2i", 0.3251, 0.0525, 0.3167], ["C", "2i", 0.3441, 0.7859, 0.0252], ["H", "2i", 0.0822, 0.8791, 0.0873], ["H", "2i", 0.1209, 0.8357, 0.7786], ["H", "2i", 0.1239, 0.4042, 0.4231], ["H", "2i", 0.134, 0.5434, 0.2011], ["H", "2i", 0.1279, 0.2238, 0.5078], ["H", "2i", 0.2064, 0.6105, 0.4594], ["H", "2i", 0.2383, 0.3366, 0.0577], ["H", "2i", 0.2464, 0.3278, 0.8279], ["H", "2i", 0.2752, 0.8567, 0.4006], ["H", "2i", 0.283, 0.63, 0.673], ["H", "2i", 0.3052, 0.2348, 0.2263], ["H", "2i", 0.3722, 0.2402, 0.61], ["H", "2i", 0.4522, 0.5306, 0.5957], ["H", "2i", 0.4857, 0.4733, 0.798], ["H", "2i", 0.4875, 0.8767, 0.0885], ["H", "2i", 0.5108, 0.0767, 0.321], ["N", "2i", 0.1545, 0.0195, 0.6955], ["N", "2i", 0.1775, 0.3911, 0.6685], ["N", "2i", 0.3998, 0.6755, 0.95]], "relaxed_in": "r²SCAN+rVV10", "starting_structure": "a measured one from the Crystallography Open Database"}, "values": {"electron_mass_mₑ": 7.8, "electron_masses_by_direction_mₑ": {"at 6° from a": 5.3, "at 5° from the normal to the ab plane": 8.1, "at 14° from the normal to the ac plane": 13}, "electron_density_of_states_mass_mₑ": 7.4, "effective_density_of_conduction_states_at_300_K_per_cm3": 5.1e+20, "conduction_bottom_at": "near k = (0.03, 0.24, −0.46)", "distance_to_the_next_conduction_band_eV": 0.0, "hole_mass_mₑ": 39, "hole_masses_by_direction_mₑ": {"at 4° from [110]": 16, "at 22° from [1−10]": "over 50", "at 11° from the normal to the ab plane": "over 50"}, "hole_density_of_states_mass_mₑ": 15, "effective_density_of_valence_states_at_300_K_per_cm3": 1.5e+21, "valence_top_at": "Γ", "distance_to_the_next_valence_band_eV": 0.07}, "ground_state": {"method": "r²SCAN+rVV10", "program": "dft", "energy_above_hull_meV_per_atom": 179, "magnetic_order": "none"}, "notes_on_the_results": {"notes": ["Holes, whose edge lies at Γ: 15.9 mₑ at 4° from [110], 87 at 22° from [1−10] and 280 at 11° from the normal to the ab plane, with a harmonic mean of 38.6. Their density-of-states mass, with all bands and valleys, is 15.2 mₑ. At the edge's own wavevector, the next band lies 0.12 eV lower. Among the states within 0.1 eV of the edge, that vertical distance falls to about 0.07 eV."], "on_the_method": {"known_error": "We have no test on crystals of molecules or on bands as narrow as its electrons' and holes', whose masses depend strongly on the functional, and whose real carriers often hop as small polarons."}}, "run_times": {"this_property": ["r²SCAN+rVV10 single point with band energies, 5 runs (66 atoms, 24 k-points): from 6 s (bands at 1 k-point) to 60 s (bands at 320 k-points) on 16 vCPUs, summing to 2.9 min.", "BoltzTraP2, band interpolation and Boltzmann transport (66 atoms, 7 bands, 239 irreducible k-points): 3 s on 4 vCPUs (AMD EPYC).", "Together these used 47 vCPU-minutes."]}}